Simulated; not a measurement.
{"formula": "TbRhGe", "space_group": "Pnma", "property": "plasma frequency and Fermi velocity", "method": {"name": "r²SCAN", "program": "Our DFT code and BoltzTraP2 26.3.1", "known_error": "In our tests on 28 metals, its plasma frequencies missed the measured ones by 13% in the median and were mostly too high, most of all in the magnets Fe and FeSn, at 1.7 and 2.6 times the measured."}, "notes": ["BoltzTraP2 interpolated the bands from 415 irreducible k-points. The sums over the Fermi surface are at 300 K, without spin–orbit coupling. The plasma frequency is Drude's, unscreened. All electrons are taken to have one mean free path λ, which isn't calculated. Correlations that make electrons heavier are left out.", "The remaining notes are on the crystal's structure and ground state.", "Tb is calculated as trivalent, with its 4f electrons held in the core, so their moment and levels are left out. Its PAW file is pslibrary's, regenerated with an added f projector that was set by agreement with VASP."], "structure": {"cell": {"a": 6.953, "b": 4.312, "c": 7.506}, "sites": [["Tb", "4c", 0.0003, 0.25, 0.1957], ["Rh", "4c", 0.3455, 0.25, 0.9309], ["Ge", "4c", 0.2091, 0.25, 0.6032]], "relaxed_in": "r²SCAN", "starting_structure": "a calculated one from the Materials Project"}, "values": {"plasma_frequency_eV": 3.09, "rms_fermi_velocity_1e5_m_per_s": 4.06, "resistivity_times_mean_free_path_1e-16_ohm_m2": 21.8, "lowest_plasma_frequency_eV": 2.69, "highest_plasma_frequency_eV": 3.56, "resistivity_times_mean_free_path_along_best_axis_1e-16_ohm_m2": 15.9, "resistivity_times_mean_free_path_along_worst_axis_1e-16_ohm_m2": 26.8}, "ground_state": {"method": "r²SCAN", "program": "our DFT code", "energy_above_hull_meV_per_atom": 0, "magnetic_order_without_4f_moments": "none"}, "notes_on_the_results": {"notes": ["The plasma frequency is 3.56 eV along b, 2.94 along c and 2.69 along a, with a root mean square of 3.09. On their own k-mesh, these sums have 0.42 states per eV and atom at the Fermi level.", "The resistivity times λ is 15.9 × 10⁻¹⁶ Ω m² along b, 26.7 along c and 26.8 along a, with a harmonic mean of 21.8."]}, "run_times": {"this_property": ["Our DFT code, r²SCAN single point with band energies, 5 runs (12 atoms, 224 k-points): from 10 s (bands at 69 k-points) to 27 s (bands at 415 k-points) on 16 vCPUs (AMD EPYC), summing to 93 s.", "BoltzTraP2, band interpolation and Boltzmann transport, 3 runs (12 atoms, 8 bands): from 3 s (69 irreducible k-points) to 5 s (415 irreducible k-points) on 4 vCPUs (AMD EPYC), summing to 12 s.", "Together these used 26 vCPU-minutes."]}}